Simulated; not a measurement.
{"formula": "Am2GeMoO8", "space_group": "I-4", "property": "Bader charges", "method": {"name": "r²SCAN, with Bader's analysis of the density", "program": "our DFT code", "known_error": "In our tests on over 100 crystals, our DFT code's and VASP's mean charges of an element differed by 0.01 e in the median, and by about 0.3 e at most, in perchlorates, where our DFT code's match a calculation with all the electrons."}, "notes": ["Sites are numbered by element in the order of the structure's list, and are given only where an element's atoms differ by 0.05 e or more.", "A Bader charge is not an oxidation state: in a salt it's usually smaller, and in an alloy it also counts how the atoms share the space.", "Our own script averages the atoms' charges, and gives any maximum of the density on a bond between two like atoms of a non-metal or metalloid to those atoms.", "The values leave out spin–orbit coupling.", "The remaining notes are on the crystal's structure and ground state.", "Nearly all the compounds of Am from which the hull is built are copies of like elements' compounds, so a missing competing phase is likelier than usual.", "A partly filled 5f shell has several states in r²SCAN, and a calculation can end in one that is up to 0.1 eV per atom above the lowest, with another gap and another ranking of the magnetic orders. In our tests against measurement, r²SCAN bound trivalent americium too weakly, by about 0.8 eV for each Am atom, and tetravalent by 0.4. So it can make americium divalent where it really isn't.", "The ground state's moments on americium are the spins alone, without the orbital moments that spin–orbit coupling brings. In trivalent americium, the usual kind, the orbital moment cancels the spin, so americium may really have no moment.", "r²SCAN puts the filled 5f levels of americium too high and the empty ones too low, so the real gap may be much wider than r²SCAN's, as it was by 1.5 to 2 eV in our tests of three dioxides.", "With spin–orbit coupling a gap in r²SCAN is usually too narrow, so it needn't be nearer the real one than the gap without.", "r²SCAN can choose the wrong magnetic order, or give one to a crystal that really has none."], "caution": "The crystal's structure or ground state is in some doubt; see the notes after the results.", "structure": {"cell": {"a": 5.207, "c": 11.297}, "sites": [["Am", "2a", 0, 0, 0], ["Am", "2c", 0, 0.5, 0.25], ["Ge", "2b", 0, 0, 0.5], ["Mo", "2d", 0, 0.5, 0.75], ["O", "8g", 0.1504, 0.2487, 0.8323], ["O", "8g", 0.161, 0.7635, 0.4134]], "relaxed_in": "r²SCAN", "starting_structure": "a guess, made by putting other elements into another crystal's structure, with its cell estimated from like compounds, by learned potentials and a fit to DFT's volumes"}, "values": {"mean_charges_e": {"Am": 2.22, "Ge": 2.44, "Mo": 2.77, "O": -1.21}, "charges_of_unlike_sites_e": {"O1": -1.1, "O2": -1.32}, "mean_basin_volumes_Å3": {"Am": 16.5, "Ge": 7.4, "Mo": 9.6, "O": 12.9}}, "ground_state": {"method": "r²SCAN", "program": "our DFT code", "energy_above_hull_meV_per_atom": 0, "magnetic_order": "ferromagnetic", "kind_of_order_is_decided_in_this_method": false}, "notes_on_the_results": {"notes": ["The remaining notes are on the crystal's structure and ground state.", "The magnetic order is undecided, since the lowest states are too close to rank with confidence.", "The gap depends on the order: in r²SCAN and on the same k-points, another state, with opposed spins and no net moment, has a gap that is 0.28 eV wider."]}, "run_times": {"this_property": ["Our DFT code, r²SCAN single point with Bader charges (12 atoms, 256 k-points, spin-polarised): 67 s on 4 vCPUs (Intel Xeon)."]}}